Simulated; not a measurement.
{"formula": "MgVO3", "space_group": "Cmcm", "property": "a calculation that gave no result", "of": {"calculation": "magnetocrystalline anisotropy", "settings": {"functional": "r2SCAN", "self-consistent": false}}, "method": {"name": "magnetocrystalline anisotropy, for the crystal as relaxed in r²SCAN+U (U = 1 eV on V)", "program": "dft"}, "notes": ["The remaining notes are on the crystal's structure and ground state.", "r²SCAN+U can choose the wrong magnetic order, or give one to a crystal that really has none.", "A U can give moments to a compound with one d electron that really has none, as it does the metal SrVO₃, and VO₂, whose ions really pair."], "caution": "The crystal's structure or ground state is in some doubt; see the notes after the results.", "structure": {"cell": {"a": 5.258, "b": 10.106, "c": 5.228}, "sites": [["Mg", "4c", 0, 0.0744, 0.25], ["V", "4c", 0, 0.4294, 0.25], ["O", "4c", 0, 0.2662, 0.25], ["O", "8e", 0.2623, 0, 0]], "relaxed_in": "r²SCAN+U (U = 1 eV on V)", "starting_structure": "a calculated one from the Materials Project"}, "ground_state": {"method": "r²SCAN+U", "program": "dft", "energy_above_hull_meV_per_atom": 0, "magnetic_order": "antiferromagnetic", "kind_of_order_is_decided_in_this_method": false}, "notes_on_the_results": {"notes": ["The anisotropy is not settled, since second variation couldn't be solved, and self-consistent runs alone aren't made for an order of so low a symmetry. The finest k-mesh has 36 points, with a smearing of 0.05 eV.", "The remaining notes are on the crystal's structure and ground state.", "The magnetic order is undecided, since the lowest states are too close to rank with confidence.", "The gap depends on the order: in r²SCAN+U and on the same k-points, another state, with a net moment of 1.0 μB per formula unit, has a gap that is 0.14 eV narrower."]}, "run_times": {"this_calculation": ["r²SCAN single point with force-theorem magnetic anisotropy, stopped by an error (20 atoms, 36 k-points, spin-polarised): 29 s on 16 vCPUs (AMD EPYC).", "r²SCAN single point (20 atoms, 36 k-points, spin-polarised): 37 s on 4 vCPUs (AMD EPYC).", "pymatgen, Ewald sums of magnetic dipoles: 1 s on 4 vCPUs (AMD EPYC).", "Together these used 10 vCPU-minutes."]}}